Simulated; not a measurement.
{"formula": "Cs2HgMnCl6", "space_group": "Fm-3m", "property": "band gap", "method": {"name": "HSE06, without phonons or spin–orbit coupling, but for the values that name the coupling", "program": "dft", "known_error": "We have no test on such magnets, and in our tests on 44 magnetic insulators of 3d metals HSE06 missed the measured gap by 0.7 eV on average."}, "notes": ["Whether the gap is direct is judged in the zone of the magnetic cell, which is twice as large as the crystal's primitive cell and folds its bands.", "That is with the moments along c, and is only an estimate, since a magnet's band edges may be other states in the two methods.", "The remaining notes are on the crystal's structure and ground state.", "r²SCAN+U+rVV10 can choose the wrong magnetic order, or give one to a crystal that really has none."], "values": {"band_gap_eV": 1.7, "gap_type": "direct", "least_direct_gap_eV": 1.7, "band_gap_with_spin_orbit_eV": 1.69, "sizes_of_the_largest_moments_within_atomic_spheres_μB": {"Mn": 4.46}}, "structure": {"cell": {"a": 10.358}, "sites": [["Cs", "8c", 0.25, 0.25, 0.25], ["Hg", "4a", 0, 0, 0], ["Mn", "4b", 0.5, 0.5, 0.5], ["Cl", "24e", 0.257, 0, 0]], "relaxed_in": "r²SCAN+U+rVV10 (U = 1.7 eV on Mn)", "starting_structure": "a calculated one from the Alexandria database"}, "ground_state": {"method": "r²SCAN+U+rVV10", "program": "dft", "energy_above_hull_meV_per_atom": 7, "band_gap_eV": 1.01, "band_gap_with_spin_orbit_eV": 0.99, "magnetic_order": "antiferromagnetic"}, "notes_on_the_results": {"notes": ["The gap with spin–orbit coupling is HSE06's, less the 0.01 eV that the coupling takes from the gap in r²SCAN+U+rVV10 on this structure.", "The remaining notes are on the crystal's structure and ground state.", "The crystal's relaxation began in space group I4/mmm with 10 atoms in the primitive cell, and ended within 0.03 Å of the higher symmetry of space group Fm-3m."]}, "run_times": {"this_property": ["HSE06 single point with band energies (20 atoms, 16 k-points, bands at 1 k-point, spin-polarised): 26 s on 16 vCPUs (AMD EPYC)."]}}